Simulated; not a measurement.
{"formula": "Cs3Gd2Br9", "space_group": "R-3c", "property": "Mössbauer parameters", "of": {"nucleus": "155Gd"}, "method": {"name": "r²SCAN+rVV10", "program": "dft", "known_error": "In our tests its isomer shifts missed 17 measured ones by 0.02 mm/s on average, of a range of 0.7."}, "notes": ["The parameters are for atoms at rest. Velocities are for the γ ray of 86.5 keV. The coupling is eQVzz, for the ground level's tabulated quadrupole moment Q of +1270 mb (Stone, IAEA, INDC(NDS)-0833, 2021).", "The isomer shift is against a source in SmPd₃, from the density at the nucleus by a straight line that is fitted to the measured shifts of 17 sites. Thirteen of those sites are in closely related silicides, and none is in an oxide. In our tests on three metals, Vzz was 0.4 to 1.6 times the measured one.", "Spin–orbit coupling is left out, which can move the gradients at and beside Gd. In our tests it moved some heavy elements' by next to nothing, and Bi's in Bi₂Se₃ by over half.", "The gradients are those of the magnetic state, whose order, uneven filling of the orbitals or slight distortion can give a site a gradient or an asymmetry that the structure's symmetry forbids.", "The remaining notes are on the crystal's structure and ground state.", "The gap of a halide in r²SCAN+rVV10 is typically 25 to 35% too narrow, by our tests.", "r²SCAN+rVV10 can choose the wrong magnetic order, or give one to a crystal that really has none."], "caution": "The crystal's structure or ground state is in some doubt; see the notes after the results.", "structure": {"cell": {"a": 13.595, "c": 19.142}, "sites": [["Cs", "18e", 0.3372, 0, 0.25], ["Gd", "12c", 0, 0, 0.1478], ["Br", "18e", 0.8404, 0, 0.25], ["Br", "36f", 0.0072, 0.1825, 0.4165]], "relaxed_in": "r²SCAN+rVV10", "starting_structure": "a guess, made by putting other elements into another crystal's structure, and relaxing or resizing it with learned potentials"}, "values": {"sites": {"Gd": {"isomer_shift_mm_per_s": 0.5, "quadrupole_coupling_mm_per_s": 2.18, "Vzz_1e21_V_per_m2": 4.94, "asymmetry": 0, "Vzz_axis": "along c"}}}, "ground_state": {"method": "r²SCAN+rVV10", "program": "dft", "energy_above_hull_meV_per_atom": 0, "magnetic_order": "antiferromagnetic", "kind_of_order_is_decided_in_this_method": false}, "notes_on_the_results": {"notes": ["No hyperfine field is given, since in our tests at Eu and Gd its contact part was 3 to 8 times the whole measured field.", "The remaining notes are on the crystal's structure and ground state.", "The magnetic order is undecided, since the lowest states are too close to rank with confidence."]}, "run_times": {"this_property": ["r²SCAN+rVV10 single point with electric field gradients (28 atoms, 50 k-points, spin-polarised): 2.8 min on 16 vCPUs (Intel Xeon)."]}}